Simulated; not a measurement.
{"material": "amorphous Si oxynitride with 21% N", "nominal_atomic_percent": {"N": 13.53, "O": 50.89, "Si": 35.59}, "how_its_cells_were_made": "The learned potential PET-MAD-S 1.6 cooled 6 melts of about 103 atoms (starting temperature 4000 to 4400 K) at 88 to 96 K/ps, with its pressure corrected to DFT's, to 45% of their starting temperature, and then to 300 K in a few ps. VASP, in r²SCAN+rVV10 without spin, then relaxed each glass's atoms and volume at 0 K. Springs kept the hot anions from pairing. So fast a quench leaves more disorder than a real glass has, and the composition may really crystallise or unmix.", "cell": "Number 3 of 6. One cell's values scatter about the glass's.", "atoms_in_the_cell": {"N": 14, "O": 53, "Si": 37}, "structure": {"method": "A learned potential's quench, last relaxed in r²SCAN+rVV10 by our DFT code.", "cubic_cell_side_angstrom": 11.242, "positions_angstrom": {"N": [[11.03, 7.88, 8.45], [10.76, 5.77, 10.5], [3.7, 4.49, 4.21], [6.83, 0.28, 9.59], [9.07, 8.43, 6.54], [4.55, 1.64, 8.8], [10.39, 7.21, 4.46], [1.21, 0.15, 3.86], [4.92, 4.08, 1.63], [3.27, 2.49, 11.17], [2.7, 2.42, 2.48], [8.76, 1.69, 0.2], [6.32, 2.31, 11.24], [7.59, 3.93, 1.83]], "O": [[9.39, 8.31, 2.25], [5.35, 10.59, 2.96], [2.01, 6.11, 8.38], [3.11, 9.63, 2.43], [1.28, 8.57, 3.77], [8.64, 7.3, 10.07], [6.97, 1.47, 7.31], [11.13, 5.58, 6.88], [7.87, 1.89, 4.92], [6.43, 8.59, 10.32], [3.64, 10.11, 4.88], [0.07, 6.51, 1.85], [6.65, 8.48, 2.1], [9.69, 3.39, 6.26], [9.28, 4.8, 8.39], [3.17, 1.5, 5.04], [9.6, 3.25, 3.65], [9.34, 10.16, 8.17], [4.89, 4.41, 10.35], [1.24, 7.65, 6.27], [6.84, 10.84, 0.83], [1.51, 4.4, 0.84], [8.37, 4.27, 10.6], [0.07, 10.14, 6.37], [6.18, 6.0, 3.03], [0.54, 1.94, 0.76], [7.91, 10.45, 3.18], [3.53, 11.07, 7.09], [4.43, 4.98, 7.9], [6.55, 3.42, 8.67], [10.7, 8.69, 10.94], [9.69, 10.61, 1.37], [10.85, 0.14, 10.54], [1.23, 3.11, 4.51], [10.27, 4.15, 1.36], [6.65, 6.21, 0.47], [8.63, 5.78, 6.0], [5.52, 0.64, 5.38], [1.42, 5.86, 4.36], [4.94, 8.12, 3.93], [0.88, 10.0, 1.42], [4.54, 10.12, 9.31], [10.26, 10.05, 4.01], [2.29, 4.44, 6.45], [7.58, 7.67, 4.49], [6.47, 6.14, 9.12], [2.39, 3.5, 8.83], [10.39, 1.16, 5.24], [7.83, 10.71, 5.92], [10.57, 2.97, 9.96], [8.97, 5.81, 2.87], [6.7, 9.42, 7.88], [2.36, 0.73, 9.28]], "Si": [[10.41, 9.16, 7.39], [10.89, 10.14, 0.37], [8.9, 7.26, 5.36], [6.16, 9.9, 9.35], [5.65, 4.75, 8.96], [3.84, 3.69, 2.85], [7.05, 7.06, 10.34], [11.13, 11.0, 4.97], [4.83, 3.19, 0.16], [9.33, 9.85, 2.74], [1.58, 9.93, 2.88], [9.4, 2.42, 5.02], [6.35, 5.14, 1.7], [10.08, 6.98, 2.82], [6.37, 7.54, 3.42], [3.08, 2.21, 9.5], [0.83, 7.33, 4.73], [10.27, 7.42, 10.0], [1.92, 2.78, 0.98], [9.11, 4.25, 2.51], [7.03, 0.87, 5.85], [9.8, 4.43, 9.85], [6.67, 10.1, 2.23], [2.17, 4.48, 4.85], [9.68, 4.88, 6.84], [0.12, 5.25, 0.81], [2.82, 4.77, 7.9], [7.82, 3.13, 0.35], [4.27, 9.54, 3.54], [0.77, 6.77, 7.56], [7.25, 0.82, 11.12], [3.75, 0.12, 8.63], [8.1, 9.7, 7.14], [1.98, 1.76, 3.95], [10.47, 1.68, 11.0], [3.98, 0.25, 5.62], [6.24, 1.79, 8.7]]}}, "density": {"method": "The volume that VASP's r²SCAN+rVV10 gave after the learned potential's quench.", "known_error": "It was 4% from the measured density (root mean square) in 45 oxide glasses and dense films.", "g_per_cm3": 2.43}, "thermal_conductivity": {"method": "Calculated by the harmonic theory of Allen and Feldman, in r²SCAN+rVV10 without spin, by our plane-wave PAW DFT code. That relaxed the cell's atoms again at its volume, to 0.003 eV/Å, and found its force constants by perturbation theory, at 500 eV and Γ. They were interpolated to 4×4×4 wavevectors, with the long-ranged forces of the Born charges. A mode's diffusivity sums its couplings to the others by the heat flux, and we gave that sum's delta function a Gaussian's standard deviation of 1.5 meV, which is four spacings of the lower half of the modes. The modes have Bose–Einstein statistics, and the structure is frozen at every temperature. Anharmonicity, the long free paths of sound waves, any electrons' heat and a film's interfaces are left out.", "known_error": "It usually reads low, and it failed its check on films. For about 55 bulk oxide glasses at room temperature, it gave a median 0.8 of the measured value, and 0.65 to 1.1 for eight in ten. About a quarter of those were measured as diffusivities, which we multiplied by our own heat capacities. For 19 oxide and nitride films the median was 0.8 too, but that range was 0.5 to 1.6, and it predicted the changes between one laboratory's films no better than assuming none. In–Zn and In–Ga–Zn oxides read 0.45 to 0.75, and no oxide of Hf or Zr could be checked. Other temperatures are nearly unchecked, and the cold values can be much lower still, as Si₃N₄'s was at 100 K.", "at_300_k_w_per_m_k": 0.996, "along_x_y_and_z_at_300_k_w_per_m_k": [0.899, 1.11, 0.981], "by_temperature_w_per_m_k": {"100 K": 0.442, "150 K": 0.651, "200 K": 0.802, "250 K": 0.912, "300 K": 0.996, "400 K": 1.11, "500 K": 1.19, "600 K": 1.23}}, "dielectric_response": {"method": "Perturbation theory in r²SCAN+rVV10 by our DFT code, on a shifted 2×2×2 mesh, with the ions' part from the harmonic modes at Γ. One soft mode can dominate that part in a cell.", "known_error": "These weren't themselves checked against measurements. In 356 oxide cells both constants were a median 2% above those of a method in VASP, whose static constant erred by about 25% against measured oxides. That one was 1.6 to 1.8 times too high for five of nine films with much La or Zr, and only 0.4 to 0.6 of the four highest measured constants, those of Nb₂O₅, SrTa₂O₆, LaLuO₃ and a bismuth borate.", "electronic_dielectric_constant": 2.49, "static_dielectric_constant": 4.68, "mean_born_charges_e": {"N": -2.01, "O": -1.7, "Si": 3.19}}, "run_times": ["r²SCAN+rVV10 relaxation, perturbation theory with a field and Allen–Feldman sums in our DFT code (104 atoms): 406 s on 16 vCPUs (AMD EPYC)."]}